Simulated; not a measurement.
{"formula": "K3AgMn2Cl8", "space_group": "P-3m1", "property": "band gap", "method": {"name": "HSE06, without phonons or spin–orbit coupling", "program": "dft"}, "notes": ["Whether the gap is direct is judged in the zone of the magnetic cell, which is twice as large as the crystal's primitive cell and folds its bands.", "Excitations within a partly filled d shell can absorb light far below this gap.", "The remaining notes are on the crystal's structure and ground state.", "r²SCAN+U+rVV10 can choose the wrong magnetic order, or give one to a crystal that really has none."], "structure": {"cell": {"a": 7.166, "c": 8.927}, "sites": [["K", "1a", 0, 0, 0], ["K", "2d", "1/3", "2/3", 0.4039], ["Ag", "1b", 0, 0, 0.5], ["Mn", "2d", "1/3", "2/3", 0.8169], ["Cl", "2d", "1/3", "2/3", 0.0736], ["Cl", "6i", 0.1648, 0.8352, 0.693]], "relaxed_in": "r²SCAN+U+rVV10 (U = 1.7 eV on Mn)", "starting_structure": "a calculated one from the Alexandria database"}, "values": {"band_gap_eV": 4.19, "gap_type": "indirect, but nearly direct", "least_direct_gap_eV": 4.2, "sizes_of_the_largest_moments_within_atomic_spheres_μB": {"Mn": 4.27}}, "ground_state": {"method": "r²SCAN+U+rVV10", "program": "dft", "energy_above_hull_meV_per_atom": 95, "band_gap_eV": 3.32, "magnetic_order": "antiferromagnetic"}, "notes_on_the_results": {"on_the_method": {"known_error": "We have no test on such salts of divalent manganese, and in our tests on ten ionic halides without moments, to which it gave 4 to 6 eV, HSE06 was 1.1 to 2.6 eV narrower than the measured band gap."}}, "run_times": {"this_property": ["HSE06 single point with band energies (28 atoms, 8 k-points, bands at 5 k-points, spin-polarised): 1.7 min on 32 vCPUs (Intel Xeon)."]}}